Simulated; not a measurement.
{"formula": "Mg3HgCl8", "space_group": "R-3m", "property": "spin–orbit splittings at the band edges", "method": {"name": "r²SCAN with spin–orbit coupling", "program": "dft", "known_error": "In our tests on 11 semiconductors with no atom heavier than tellurium, r²SCAN's split-off energies were typically 5% under the measured ones (in Carrier and Wei, arXiv:cond-mat/0403409), while its gaps are usually too narrow, and its spin splittings have had only one test against measurement (Sakano et al., arXiv:1205.3005)."}, "notes": ["The bands, and so the gap, were made self-consistent with spin–orbit coupling, with no atom moved.", "The crystal has an inversion, which with time reversal keeps every level twofold, so no band's spins are split.", "Coordinates of k are in the reciprocal axes of the conventional cell.", "The remaining notes are on the crystal's structure and ground state.", "The gap of a halide in r²SCAN+rVV10 is typically 25 to 35% too narrow, by our tests."], "values": {"r²SCAN_gap_without_the_coupling_eV": 2.92, "r²SCAN_gap_with_the_coupling_eV": 2.89, "valence_top_at": "near k = (0, 0.42, 0.83)", "conduction_bottom_at": "Γ", "valence_spin_splitting_meV": 0, "valence_spin_splitting_coefficient_α_eV_Å": 0, "conduction_spin_splitting_meV": 0, "conduction_spin_splitting_coefficient_α_eV_Å": 0}, "structure": {"cell": {"a": 7.403, "c": 17.526}, "sites": [["Mg", "9d", 0.5, 0, 0.5], ["Hg", "3b", 0, 0, 0.5], ["Cl", "6c", 0, 0, 0.2446], ["Cl", "18h", 0.1576, 0.8424, 0.0867]], "relaxed_in": "r²SCAN+rVV10", "starting_structure": "a calculated one from the Alexandria database"}, "ground_state": {"method": "r²SCAN+rVV10", "program": "dft", "energy_above_hull_meV_per_atom": 22, "magnetic_order": "none"}, "notes_on_the_results": {"notes": ["Without the coupling, neither edge is a threefold level that lies clear of the other bands, so no split-off energy is given.", "The remaining notes are on the crystal's structure and ground state.", "The crystal's relaxation began in space group C2/m with 12 atoms in the primitive cell, and ended within 0.03 Å of the higher symmetry of space group R-3m."]}, "run_times": {"this_property": ["r²SCAN single point, 2 runs (12 atoms): 8 s (36 k-points) and 30 s (5×5×5 k-mesh) on 4 vCPUs (Intel Xeon).", "r²SCAN single point with band energies (12 atoms, 36 k-points, bands at 78 k-points): 8 s on 16 vCPUs (Intel Xeon).", "r²SCAN single point with band energies (12 atoms, 36 k-points, bands at 32 k-points): 16 s on 4 vCPUs (Intel Xeon).", "r²SCAN+SOC single point with band energies (12 atoms, 36 k-points, with a search for the band edges over many further k-points): 12 s on 16 vCPUs (Intel Xeon).", "Together these used 8.9 vCPU-minutes."]}}